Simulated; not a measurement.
{"formula": "CrNi2Pt9", "space_group": "P4/mmm", "property": "orbital make-up of the electronic states", "method": {"name": "r²SCAN, with Löwdin's projections of the states", "program": "our DFT code", "known_error": "In our tests on 61 crystals, our DFT code and VASP agreed within 0.05 eV on a centre and 1 point on a share nine times in ten, but another choice of orbitals often changes a share by 10 to 60% of itself, and typically moves a centre by 0.1 eV, or by 0.3 for an early metal's d and 0.7 for a metal's p."}, "notes": ["Our DFT code projects the states on free atoms' orbitals, made orthogonal by Löwdin's method, and our own script averages over energy, so counts and shares are approximate.", "A shell's centre is the mean energy of the middle 80% of its filled states, over all its element's atoms, and its marks are the means around their 10% and 90% points. Its count includes its share of the bonds, so a formally empty shell has one too.", "Energies are from the Fermi level, and states are counted down to −12 eV, or −17 for Cr 3d. A shell may have gaps between its marks, so its centre is a mean and needn't be a level. Weight in a distant band can pull a mark far out, and the centre too.", "Densities of states are of both spins, and are converged to about 5%, except beside narrow peaks and in dips. Those at the Fermi level are averaged over about 0.1 eV, so beside a steep edge they take in its tail.", "The rest of the states lies in shells that aren't named, such as most elements' outer s, or in no orbital, as between the atoms. Most metals' empty p shells aren't projected on, so their neighbours' counts and shares take in part of that weight.", "These states are calculated without spin–orbit coupling, which would split Pt 5d.", "The remaining notes are on the crystal's structure and ground state.", "r²SCAN puts the magnetic metals Cr, Fe and Co too low in energy beside many of their compounds, so one that has been made can seem unstable, most of all where that element is among its competing phases.", "r²SCAN can give a metal moments that are too large, or that the real one lacks, and can choose the wrong order."], "values": {"filled_shells": {"Cr 3d": {"electrons_per_atom": 4.9, "centre_eV": -2.24, "lower_mark_eV": -5.4, "upper_mark_eV": -0.4}, "Ni 3d": {"electrons_per_atom": 8.7, "centre_eV": -2.0, "lower_mark_eV": -4.2, "upper_mark_eV": -0.5}, "Pt 5d": {"electrons_per_atom": 8.9, "centre_eV": -3.67, "lower_mark_eV": -6.2, "upper_mark_eV": -1.0}}, "states_at_the_fermi_level_per_eV_per_atom": 1.27, "mean_states_per_eV_per_atom_in_ranges_from_the_fermi_level": {"−1.5 to 0 eV": 1.26, "−0.3 to 0 eV": 1.16, "0 to 0.3 eV": 1.29, "0 to 1.5 eV": 0.6}, "shares_at_the_fermi_level_percent": {"Pt 5d": 63, "Ni 3d": 23, "Cr 3d": 9, "the rest": 6}, "states_at_the_fermi_level_per_eV_per_atom_of_its_element": {"Cr 3d": 1.31, "Ni 3d": 1.78, "Pt 5d": 1.06}}, "structure": {"cell": {"a": 3.87, "c": 11.584}, "sites": [["Cr", "1a", 0, 0, 0], ["Ni", "2g", 0, 0, 0.3356], ["Pt", "1c", 0.5, 0.5, 0], ["Pt", "2e", 0, 0.5, 0.5], ["Pt", "2h", 0.5, 0.5, 0.3347], ["Pt", "4i", 0, 0.5, 0.169]], "relaxed_in": "r²SCAN", "starting_structure": "a calculated one from the Alexandria database"}, "ground_state": {"method": "r²SCAN", "program": "our DFT code", "energy_above_hull_meV_per_atom": 11, "magnetic_order": "antiferromagnetic"}, "notes_on_the_results": {"notes": ["Within 1.5 eV of the Fermi level the density of states, per eV and atom and averaged over about 0.1 eV, is highest (1.62) at −0.95 eV. Within 1.5 eV of the Fermi level it is lowest (0.13) at the upper end of that range."]}, "run_times": {"this_property": ["Our DFT code, r²SCAN single point with density of states (24 atoms, 7×7×7 k-mesh, 13×13×13 k-mesh for the density of states, spin-polarised): 5.3 min on 16 vCPUs (AMD EPYC)."]}}